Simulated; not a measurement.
{"formula": "Co2Ni5Cu", "space_group": "Immm", "property": "electric field gradients and quadrupole couplings", "method": {"name": "r²SCAN", "program": "our DFT code", "known_error": "In our tests on 74 crystals, none a known magnet or with a U, 83 quadrupole couplings lay typically 10% from the measured ones, but small ones can be far off, and in four salts with nearly degenerate d orbitals Fe's Mössbauer splittings were mostly 1.6 to 3 times too large."}, "notes": ["The gradients are for atoms at rest. Vzz is the tensor's principal value of largest size. A coupling is the size of eQVzz/h, for the isotope's tabulated quadrupole moment Q (Stone, IAEA, INDC(NDS)-0833, 2021). A site's number counts its element's sites in the structure's order.", "The gradients are those of the magnetic state, whose order, uneven filling of the orbitals or slight distortion can give a site a gradient or an asymmetry that the structure's symmetry forbids. Where it makes a site's atoms differ, the largest is given. An NQR line leaves out the hyperfine field of that order, which would split it.", "The remaining notes are on the crystal's structure and ground state.", "r²SCAN puts the magnetic metals Cr, Fe and Co too low in energy beside many of their compounds, so one that has been made can seem unstable, most of all where that element is among its competing phases.", "r²SCAN can give a metal moments that are too large, or that the real one lacks, and can choose the wrong order."], "caution": "Some of these results are doubtful; see the notes after them.", "structure": {"cell": {"a": 2.428, "b": 7.699, "c": 9.272}, "sites": [["Co", "4i", 0, 0, 0.2549], ["Ni", "2a", 0, 0, 0], ["Ni", "8l", 0, 0.2667, 0.3708], ["Cu", "2d", 0.5, 0, 0.5]], "relaxed_in": "r²SCAN", "starting_structure": "a calculated one from the Alexandria database"}, "values": {"sites": {"Co": {"Vzz_1e21_V_per_m2": 3.31, "asymmetry": 0.02, "isotope": "59Co", "quadrupole_coupling_size_MHz": 33.6, "highest_NQR_line_MHz": 7.21}, "Ni1": {"Vzz_1e21_V_per_m2": 1.12, "asymmetry": 0.71, "isotope": "61Ni", "quadrupole_coupling_size_MHz": 4.4, "highest_NQR_line_MHz": 2.37}, "Ni2": {"Vzz_1e21_V_per_m2": -2.08, "asymmetry": 0.4, "isotope": "61Ni", "quadrupole_coupling_size_MHz": 8.16, "highest_NQR_line_MHz": 4.19}, "Cu": {"Vzz_1e21_V_per_m2": -1.34, "asymmetry": 0.27, "Vzz_axis": "along a (towards a neighbouring Cu)", "isotope": "63Cu", "quadrupole_coupling_size_MHz": 7.1, "highest_NQR_line_MHz": 3.59}}}, "ground_state": {"method": "r²SCAN", "program": "our DFT code", "energy_above_hull_meV_per_atom": 109, "magnetic_order": "ferromagnetic"}, "notes_on_the_results": {"notes": ["By Löwdin's projections, Cu's d orbitals hold 9.76 electrons, and dxy + dx²−y² − (dxz + dyz)/2 − dz² is −0.01, with z along the axis of Vzz. These counts move charge from anions to cations, so they compare only between sites with like neighbours, and to about 0.03 electron. A positive imbalance makes Vzz more positive, but uneven p orbitals, which aren't counted, often outweigh it.", "The gradient at Ni1 and Ni2 is less sure than the known error says. In our repeats of gradients over 0.3 × 10²¹ V/m² that passed our other checks, our DFT code's and VASP's sizes differed by over a quarter at 17 of 48 sites of Ni and 12 of 44 of Ir, against 4% of all others.", "At Co, Ni1 and Ni2, a coarser mesh of k-points may change the gradient by up to a quarter, or by 0.04 × 10²¹ V/m² where it is small."]}, "run_times": {"this_property": ["Our DFT code, r²SCAN single point with electric field gradients, 2 runs (8 atoms, spin-polarised): 2.8 min (2,187 k-points) and 2.9 min (4,608 k-points) on 16 vCPUs (Intel Xeon).", "Our DFT code, r²SCAN single point (8 atoms, 1,029 k-points, spin-polarised): 85 s on 16 vCPUs (Intel Xeon).", "Together these used 1.9 vCPU-hours."]}}